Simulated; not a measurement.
{"formula": "SrMgAu2Si2", "space_group": "P-3m1", "property": "Mössbauer parameters", "of": {"nucleus": "197Au"}, "method": {"name": "r²SCAN", "program": "dft", "known_error": "Those of linear gold(I) were 11 to 38% too small, and those of square-planar gold(III) up to 1.9 mm/s off, most of all where the measured one is near zero."}, "notes": ["Spin–orbit coupling is left out, which can move the gradients at and beside Au. In our tests it moved some heavy elements' by next to nothing, and Bi's in Bi₂Se₃ by over half.", "The line was fitted to shifts from −1.47 to +2.45 mm/s, so one outside that range may be further off."], "structure": {"cell": {"a": 4.336, "c": 7.473}, "sites": [["Sr", "1a", 0, 0, 0], ["Mg", "1b", 0, 0, 0.5], ["Au", "2d", "1/3", "2/3", 0.3138], ["Si", "2d", "1/3", "2/3", 0.7115]], "relaxed_in": "r²SCAN", "starting_structure": "a calculated one from the Alexandria database"}, "values": {"sites": {"Au": {"isomer_shift_mm_per_s": null, "quadrupole_splitting_mm_per_s": 3.14, "Vzz_1e21_V_per_m2": 29.6, "asymmetry": 0, "Vzz_axis": "along c"}}}, "ground_state": {"method": "r²SCAN", "program": "dft", "energy_above_hull_meV_per_atom": 64, "magnetic_order": "none"}, "notes_on_the_results": {"notes": ["The parameters are for atoms at rest. Velocities are for the γ ray of 77.3 keV. The splitting has the sign of eQVzz, for the ground level's tabulated quadrupole moment Q of +547 mb (Stone, IAEA, INDC(NDS)-0833, 2021).", "At Au the isomer shift comes out as +4.40 mm/s.", "By Löwdin's projections in the DFT code, Au's d orbitals hold 9.59 electrons, and dxy + dx²−y² − (dxz + dyz)/2 − dz² is −0.05, with z along the axis of Vzz. These counts move charge from anions to cations, so they compare only between sites with like neighbours, and to about 0.03 electron. A positive imbalance makes Vzz more positive, but uneven p orbitals, which aren't counted, often outweigh it.", "The isomer shift is against a source in Pt, from the density at the nucleus by a straight line that is fitted to the measured shifts of 12 sites. It misses those by nearly a fifth of their range, so the shift isn't given as a value."]}, "run_times": {"this_property": ["r²SCAN single point with electric field gradients (6 atoms, 3,600 k-points): 1.7 min on 4 vCPUs (Intel Xeon).", "r²SCAN single point with electric field gradients on a coarser k-mesh as a check (6 atoms, 1,944 k-points): 30 s on 4 vCPUs (Intel Xeon).", "r²SCAN single point (6 atoms, 972 k-points): 23 s on 4 vCPUs (AMD EPYC).", "Together these used 10 vCPU-minutes."]}}